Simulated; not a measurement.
{"title": "A matched pair for the selective deposition of Ru: Ru(EtCp)(dmpd), with hexyne as the inhibitor, on TiN(100) and on Si₃N₄", "precursor": "Ru(EtCp)(dmpd) [(2,4-dimethylpentadienyl)(ethylcyclopentadienyl)ruthenium]", "inhibitor": "hexyne [3-hexyne]", "co-reactant": "H₂ [hydrogen]", "series": ["Selective deposition: each precursor, after hexyne [3-hexyne], on two surfaces. The first is bare TiN(100), and the second is amorphous Si₃N₄ with 4.3 NH₂ and 4.3 NH per nm²", "Selective deposition: Ru(EtCp)(dmpd) [(2,4-dimethylpentadienyl)(ethylcyclopentadienyl)ruthenium], after each inhibitor, on two surfaces. The first is bare TiN(100), and the second is amorphous Si₃N₄ with 4.3 NH₂ and 4.3 NH per nm²"], "method": "Plane-wave PAW DFT, on periodic slabs. Learned potentials quenched any glass and proposed the poses and paths, and r²SCAN+rVV10 refined the lowest, so it gives the structures, bond lengths and charges. The other functionals' energies are single points on those structures, with hybrids only where the slab has a gap. A lower pose or path may exist, and only a few sorts of first reaction were searched. On a layer those were up to three sorts at what is left of the surface, and one attack on the inhibitor.", "known_errors": "Such calculations failed our test of whether they predict a measured selectivity. A kinetic rule, which we fixed beforehand, turned their energies into a call of growth on one surface, on the other, or with no selectivity. It was right for 22 of 50 published cases (44%), where always saying “no selectivity” is right for 25. Of the 25 selective cases it got 6 and had 3 backwards, and it called 9 of the other 25 selective. Where all the functionals agreed it was right for 19 of 38. On 24 further cases it got 11, as does that same guess. This tests the slabs, the energies and that rule together, and says nothing of any one energy's accuracy. The simpler comparisons of rates that are given here weren't tested themselves, and neither they nor the methods' agreement should be read as a forecast of whether or where a film grows. Each surface is one small, ideal patch, which is taken to stay as it is. A rate is that of the most reactive site that was found, however scarce, so a face with few such sites can seem as reactive as one with many. Steps, grain boundaries, dirt, later reactions, the precursor's decomposition in the gas and the growth of nuclei are left out, so a ratio of first steps' rates isn't a film's selectivity. This method's transition states missed our check against measurements: r²SCAN+rVV10 put 18 of 19, mostly of small molecules on silicon and metals, lower against the gas than experiments do, and was off by 0.38 eV on average (76% of their mean size, or 3.7 decades in a rate at 250 °C), and rev-vdW-DF2 by 0.30 eV (59%). A second check judged r²SCAN+rVV10's mean errors by pass marks that we fixed beforehand. Its measurements are mostly of small molecules, and its desorptions mostly of weakly bound ones, near 200 K. The 55 free-energy barriers to desorption from metals were 22% off, mostly too high, which passes, but is no better than guessing one value for all (rev-vdW-DF2 was 30% off, mostly too low, and misses). Without Au and Ag r²SCAN+rVV10's error is 32%, which would miss. The 31 on bare oxides and graphite were 18% off, which passes (rev-vdW-DF2 was 29% off, and misses). The 20 prefactors of desorption were 1.5 decades off, mostly too high, which only just passes, but is no better than guessing one value for all. The 16 free-energy barriers to a first reaction on metals were 26% off, mostly too low, which misses (rev-vdW-DF2 was 26% off, mostly too low, and misses). The 14 free-energy barriers to a layer's decomposition on metals were 51% off, mostly too high, which misses, and is no better than guessing one value for all (rev-vdW-DF2 was 50% off, and misses). The worst was four times too high, in a perfect layer that left its fragments no free site, and 3 more layers gave no value. The 10 chances that a precursor reacts at a collision were 4.2 decades off, too high in 8, which misses, and is no better than guessing one value for all (rev-vdW-DF2 was 4.0 decades off, too high in 8, and misses). About half of those references are our estimates from the dose that saturates a face, whereas the calculation is for its best site. The 12 chances that H₂ or CH₄ reacts at a collision with a metal were 1.6 decades off, too high in 12, which passes (rev-vdW-DF2 was 1.0 decades off, too high in 10, and passes). The 43 full layers' densities were 27% off, which misses. On metals the outcome was right for 42 of 43 molecules that react on heating, and 18 of 27 that leave whole, which misses. Another 5 of its slowest cases hadn't ended. No rate was checked for a precursor of Mo, Ru or Hf, on a native oxide, or for any precursor on a layer. The Si₃N₄ slab isn't in its lowest form. The values here count from the slab as it was prepared, unless they say otherwise.", "definitions": "Energies are electronic ones, in eV, with no zero-point term. A binding energy, a top and a reaction energy count from the surface and the molecule apart, and are negative where they lie lower. A reaction's top is its highest saddle, or what stands in for one, and its products may lie higher still. Its barrier is that top above the whole molecule's bound state, as it's given. No barrier was searched between that state and the gas or a path's start, so the desorption barrier is taken as the binding's size. A reaction's values are those of the site where its path was followed, and its product may lie lower at another. A table of the fastest reaction's rates takes each method's own fastest at each temperature. But on a layer each reaction's way in from the gas was followed too, and gives the top where it's the harder step. A layer's loss counts from the intact layer, with any co-reactant apart. It's that of one of the better-held molecules, so a weaker one may go sooner, and the last ones later. A method that has no value for it is given r²SCAN+rVV10's in the fates. Those and the uptakes are a freshly dosed layer's, before any co-reactant. A star marks what is bound to the surface, and ·H a molecule or ligand that has taken up a hydrogen.", "rates": {"about": "Rates are by transition-state theory, from each named method's energies on r²SCAN+rVV10's structures, with a value for each temperature. The spread is the range of the methods' logarithms. rev-vdW-DF2 and optB88-vdW are close kin, so their agreement shows little. Gases are ideal, with their translation, rigid rotation, symmetry number and spin. Calculated vibrations are r²SCAN+rVV10's harmonic ones, of the whole molecule and of the surface's light atoms that it engages. A small imaginary one counts as real, and any under 50 cm⁻¹ is raised to that. Estimated vibrations come from a rule of ours, which turns a gas's rigid motions into soft vibrations and is fitted to calculated ones, so their prefactors are only typical ones. On 919 calculated states, most of them outside that fit, it misses the free energy's thermal part by 12% on average (about 13-fold in a rate at 280 °C), and by far more with bulky ligands, so it's shifted to match a like calculated state where there is one. For a bulky precursor that is bonded or reacting on an insulator's layer, that shift instead comes from fits of ours to how tightly its structure is held, made on about 4,000 calculated states. With each face left out in turn, they miss those states' thermal part by 5% on average (about threefold in a rate at 250 °C). They're less sure in the most crowded states, and at a top that is no saddle. On a conductor's layer the same fits are used, and are less sure, since they were made on insulators. They're corrected there by half of their mean miss on the clean face, for that precursor or else for others. Every site is taken to cover 0.2 nm², to match the calculated one, to ignore its neighbours and to trap each molecule that strikes it while it's empty. Desorption follows from that by detailed balance. “At once” marks a constant over kT/h, about 10¹³ s⁻¹, where this theory fails and no spread is given. A reaction's rate is how fast an unreacted site is converted for good, if that were its only reaction. A product can fall back until its by-product leaves, or until a further step uses it up, which is assumed to take a second. Only the time that a site spends unreacted is counted, so a rate can exceed that step's. A layer's group that leaves as a molecule counts as lost only once it's in the gas. An H atom that splits off an arriving molecule on a metal is assumed not to return. The rate includes the wait for a molecule, so it can't exceed the collisions, and methods that all reach that limit may still differ on the barrier. Tunnelling, other conformers and a weakly bound molecule's free gliding are left out, so the spread isn't the whole error. These are single steps on an ideal face, and not rates of growth.", "celsius": [150, 250, 350], "pressures_Pa": {"precursor": 10, "inhibitor": 100, "co-reactant": 100}}, "surfaces": {"TiN(100)": {"is": "bare TiN(100)", "work_function_eV": {"r²SCAN+rVV10": 2.79}}, "Si₃N₄": {"is": "amorphous Si₃N₄ with 4.3 NH₂ and 4.3 NH per nm²", "note": "This is one patch of 1.2 nm² of one glass, whose sites differ from each other and from other patches'. Its top has tetrahedra that share an edge, which may be unusually reactive.", "slab's_band_edges_from_the_vacuum_eV": {"r²SCAN+rVV10": {"highest_filled": -4.53, "lowest_empty": -0.76}, "HSE06-D3(BJ)": {"highest_filled": -5.15, "lowest_empty": -0.75}}}}, "precursor_on_the_clean_surfaces": {"TiN(100)": {"cell": "1.16 nm², 104 atoms before the gas, 3×3 k-points and 510 eV", "whole_molecule": {"held_by": "no bond or hydrogen bond, going by distances", "shortest_distances_Å": {"its H to the face's Ti": 2.2}, "bader_charge_of_the_bound_molecule_e": -0.08, "binding_energy_eV": {"r²SCAN+rVV10": -1.18, "rev-vdW-DF2": -0.95, "optB88-vdW": -1.2, "spread": "0.25 eV (21%)"}, "vibrations": "calculated", "desorption": {"log10_prefactor_per_second_at_250_C": 17.9, "log10_rate_constant_per_second": {"r²SCAN+rVV10": [4.9, 7.4, 9.0], "rev-vdW-DF2": [7.6, 9.6, 10.9], "optB88-vdW": [4.7, 7.3, 8.9], "spread": [2.9, 2.3, 2.0]}}}, "fastest_reaction_by_r²SCAN+rVV10_at_250_C": {"equation": "Ru(EtCp)(dmpd) → Ru(EtCp)* + dmpd*", "doubts": ["Some of these results are doubtful; see the notes after them."], "sort": "scission of its Ru–dmpd bond", "lengths_at_its_top_Å": {"Ru–C, parting": 4.51}, "bader_charge_of_the_gas's_atoms_at_its_end_e": -1.0, "reaction_energy_eV": {"r²SCAN+rVV10": -1.68, "rev-vdW-DF2": -1.23, "optB88-vdW": -1.62, "spread": "0.45 eV (27%)"}, "vibrations": "calculated", "log10_prefactor_per_second_at_250_C": 12.5, "notes_on_the_results": {"doubts": ["One of its bonds parts where no saddle was located, so its saddle is that of another stage.", "On its path the molecule comes near its periodic image, so the values include that contact.", "Its reaction energy is that of a lower form of the product, to which no way was calculated."]}}, "other_reactions": [{"equation": "Ru(EtCp)(dmpd) → C₁₄H₁₉Ru* + H*, by C–H scission, with the H going to the face's N", "r²SCAN+rVV10": {"reaction_energy_eV": -0.44}, "notes_on_the_results": {"doubts": ["At 250 °C its product mostly falls back."]}}, {"equation": "Ru(EtCp)(dmpd) → Ru(dmpd)* + EtCp*", "doubts": ["Some of these results are doubtful; see the notes after them."], "r²SCAN+rVV10": {"reaction_energy_eV": -2.13}, "notes_on_the_results": {"doubts": ["Another proposed path, which might be lower, came to nothing in DFT.", "On its path the molecule comes near its periodic image, so the values include that contact.", "Its reaction energy is that of a lower form of the product, to which no way was calculated."]}}, {"equation": "Ru(EtCp)(dmpd) → C₁₄H₁₉Ru* + H*, by C–H scission, on the face's metal atoms", "r²SCAN+rVV10": {"reaction_energy_eV": -0.71}}]}, "Si₃N₄": {"cell": "1.16 nm², 105 atoms before the gas, 1×1 k-points and 510 eV", "whole_molecule": {"held_by": "no bond or hydrogen bond, going by distances", "shortest_distances_Å": {"its C to the face's H": 2.32}, "bader_charge_of_the_bound_molecule_e": 0.0, "binding_energy_eV": {"r²SCAN+rVV10": -0.96, "rev-vdW-DF2": -0.83, "optB88-vdW": -1.12, "HSE06-D3(BJ)": -1.09, "ωB97M-V": -1.1, "spread": "0.29 eV (30%)"}, "vibrations": "calculated", "desorption": {"log10_prefactor_per_second_at_250_C": 18.1, "log10_rate_constant_per_second": {"r²SCAN+rVV10": [7.9, 9.9, 11.2], "rev-vdW-DF2": [9.5, 11.2, 12.3], "optB88-vdW": [6.1, 8.4, 9.9], "HSE06-D3(BJ)": [6.4, 8.7, 10.2], "ωB97M-V": [6.4, 8.6, 10.1], "spread": [3.4, 2.8, 2.4]}}}, "fastest_reaction_by_r²SCAN+rVV10_at_250_C": {"equation": "N–H* + Ru(EtCp)(dmpd) → N–Ru(EtCp)* + Hdmpd", "doubts": ["Its rate, and any one energy for its whole equation, let the by-product leave as the product takes its settled form, which has more bonds to the face. No barrier to that was searched for, so the rate is an upper limit.", "Some of these results are doubtful; see the notes after them."], "sort": "exchange of its dmpd with the face's N–H", "lengths_at_its_top_Å": {"N–H, parting": 1.01, "H–C, forming": 2.37, "Ru–N, forming": 3.11}, "vibrations": "calculated", "log10_prefactor_per_second_at_250_C": 13.5, "notes_on_the_results": {"doubts": ["Its saddle is very loose, or another motion's.", "On its path the molecule comes near its periodic image, so the values include that contact."]}}, "other_reactions": [{"equation": "N–H* + Ru(EtCp)(dmpd) → N–Ru(dmpd)* + EtCpH", "doubts": ["Some of these results are doubtful; see the notes after them."], "r²SCAN+rVV10": {"the_same_with_the_product_settled_to_a_lower_form_which_the_rates_do_not_use_eV": 1.32}, "notes_on_the_results": {"doubts": ["On its path the molecule comes near its periodic image, so the values include that contact."]}}]}}, "inhibitor_on_the_clean_surfaces": {"TiN(100)": {"cell": "1.16 nm², 104 atoms before the gas, 3×3 k-points and 510 eV", "whole_molecule": {"held_by": "2 bonds between its C and the face's Ti", "shortest_distances_Å": {"its C to the face's Ti": 2.04}, "its_most_stretched_bond": "C–C, by 9%", "bader_charge_of_the_bound_molecule_e": -0.81, "binding_energy_eV": {"r²SCAN+rVV10": -1.14, "rev-vdW-DF2": -0.75, "optB88-vdW": -0.95, "spread": "0.39 eV (34%)"}, "vibrations": "calculated", "desorption": {"log10_prefactor_per_second_at_250_C": 17.9, "log10_rate_constant_per_second": {"r²SCAN+rVV10": [4.8, 7.4, 9.0], "rev-vdW-DF2": [9.4, 11.1, 12.2], "optB88-vdW": [7.0, 9.1, 10.5], "spread": [4.6, 3.7, 3.2]}}}, "fastest_reaction_by_r²SCAN+rVV10_at_250_C": {"equation": "hexyne → C₆H₉* + H*, by C–H scission, on the face's metal atoms", "doubts": ["Some of these results are doubtful; see the notes after them."], "sort": "scission of one of its C–H bonds on the face's metal atoms", "lengths_at_its_top_Å": {"C–H, parting": 1.64}, "bader_charge_of_the_gas's_atoms_at_its_end_e": -1.1, "reaction_energy_eV": {"r²SCAN+rVV10": -0.83, "rev-vdW-DF2": -0.46, "optB88-vdW": -0.69, "spread": "0.37 eV (45%)"}, "vibrations": "calculated", "log10_prefactor_per_second_at_250_C": 13.6, "notes_on_the_results": {"doubts": ["By r²SCAN+rVV10 at 250 °C its H could return within a second, so its rate holds only if that H is carried off.", "Its reaction energy is that of a lower form of the product, to which no way was calculated."]}}, "other_reactions": [{"equation": "hexyne → C₆H₁₀*, with new covalent bonds", "r²SCAN+rVV10": {"reaction_energy_eV": -0.85}, "notes_on_the_results": {"doubts": ["At 250 °C its product mostly falls back."]}}, {"equation": "hexyne → C₆H₉* + H*, by C–H scission, with the H going to the face's N", "r²SCAN+rVV10": {"reaction_energy_eV": -0.33}, "notes_on_the_results": {"doubts": ["At 250 °C its product mostly falls back."]}}]}, "Si₃N₄": {"cell": "1.16 nm², 105 atoms before the gas, 1×1 k-points and 510 eV", "whole_molecule": {"held_by": "no bond or hydrogen bond, going by distances", "shortest_distances_Å": {"its C to the face's H": 2.4}, "bader_charge_of_the_bound_molecule_e": 0.0, "binding_energy_eV": {"r²SCAN+rVV10": -0.74, "rev-vdW-DF2": -0.69, "optB88-vdW": -0.89, "HSE06-D3(BJ)": -0.83, "ωB97M-V": -0.82, "spread": "0.20 eV (27%)"}, "vibrations": "calculated", "desorption": {"log10_prefactor_per_second_at_250_C": 16.9, "log10_rate_constant_per_second": {"r²SCAN+rVV10": [9.3, 10.7, 11.7], "rev-vdW-DF2": [9.9, 11.2, 12.1], "optB88-vdW": [7.5, 9.3, 10.5], "HSE06-D3(BJ)": [8.3, 9.9, 11.0], "ωB97M-V": [8.4, 10.0, 11.1], "spread": [2.4, 1.9, 1.6]}}}, "fastest_reaction_by_r²SCAN+rVV10_at_250_C": {"equation": "N–H* + hexyne → N–(hexyne·H)*", "doubts": ["Some of these results are doubtful; see the notes after them."], "sort": "addition of the face's N–H across its C≡C bond", "lengths_at_its_top_Å": {"N–H, parting": 1.05, "H–C, forming": 1.93, "C–N, forming": 1.87}, "bader_charge_of_the_gas's_atoms_at_its_end_e": 0.39, "reaction_energy_eV": {"r²SCAN+rVV10": -1.73, "rev-vdW-DF2": -1.67, "optB88-vdW": -1.76, "HSE06-D3(BJ)": -1.84, "ωB97M-V": -1.67, "spread": "0.17 eV (10%)"}, "vibrations": "calculated", "log10_prefactor_per_second_at_250_C": 11.1, "notes_on_the_results": {"doubts": ["Its reaction energy is that of a lower form of the product, to which no way was calculated."]}}, "other_reactions": [{"equation": "hexyne → C₆H₁₀*, with new covalent bonds", "doubts": ["Some of these results are doubtful; see the notes after them."], "r²SCAN+rVV10": {"reaction_energy_eV": -1.77}, "notes_on_the_results": {"doubts": ["Bonds changed as its surface was relaxed, so that may differ from its description.", "Its reaction energy is that of a lower form of the product, to which no way was calculated."]}}]}}, "inhibitor_layers": {"TiN(100)": {"form": "a layer of C₆H₉ from hexyne, held by C–Ti bonds (hexyne → C₆H₉* + ½ H₂)", "doubts": ["Some of these results are doubtful; see the notes after them."], "molecules_in_the_cell": 5, "molecules_per_nm2": 2.8, "height_Å": 5.1, "bonds_to_the_face": {"C–Ti": {"for_each_molecule": 2.0, "mean_Å": 2.38}}, "share_of_the_face_hidden_from_above": 0.89, "widest_opening_from_above_Å": 1.5, "widest_opening_with_one_missing_Å": 4.6, "energy_of_adding_the_first_eV": {"r²SCAN+rVV10": -0.92, "rev-vdW-DF2": -0.7, "optB88-vdW": -0.86, "spread": "0.22 eV (24%)"}, "notes_on_the_results": {"doubts": ["The program warned of the cell with 1 molecule (density in vacuum).", "The program warned of the cell with 2 molecules (density in vacuum).", "The program warned of the cell with 3 molecules (density in vacuum).", "The program warned of the cell with 4 molecules (density in vacuum).", "The program warned of the cell with 5 molecules (density in vacuum).", "The program warned of the cell with 6 molecules (density in vacuum).", "The program warned of the layer with a hole (density in vacuum)."]}}, "Si₃N₄": {"no_layer": "No layer was built, since by r²SCAN+rVV10 the whole molecule leaves within a second even at 100 °C, and no reaction that was found would leave a lasting product within an hour at 1 kPa and up to 400 °C."}}, "precursor_on_a_full_layer": {"TiN(100)": {"cell": "1.78 nm², with 235 atoms in the slab and its layer, 2×2 k-points and a cutoff of 510 eV", "not_searched": ["No attack on the inhibitor was searched, since none of the usual sorts suits it and this precursor.", "The clean face's reaction Ru(EtCp)(dmpd) → C₁₄H₁₉Ru* + H*, by C–H scission, on the face's metal atoms wasn't searched here.", "The clean face's reaction Ru(EtCp)(dmpd) → C₁₄H₁₉Ru* + H*, by C–H scission, with the H going to the face's N wasn't searched here."], "whole_molecule": {"held_by": "no bond or hydrogen bond, going by distances", "shortest_distances_Å": {"its Ru to an inhibitor's H": 2.82}, "height_of_its_Ru_above_the_undisturbed_layer's_highest_heavy_atom_Å": 1.6, "bader_charge_of_the_bound_molecule_e": 0.02, "binding_energy_eV": {"r²SCAN+rVV10": -0.85, "rev-vdW-DF2": -0.74, "optB88-vdW": -1.05, "spread": "0.31 eV (36%)"}, "vibrations": "estimated", "desorption": {"log10_prefactor_per_second_at_250_C": 18.9, "log10_rate_constant_per_second": {"r²SCAN+rVV10": [10.0, 11.8, 12.9], "rev-vdW-DF2": [11.4, 12.8, "at once"], "optB88-vdW": [7.7, 9.9, 11.3], "spread": [3.7, 2.9, null]}}}}}, "precursor_on_a_layer_with_one_molecule_missing": {"TiN(100)": {"cell": "1.78 nm², with 220 atoms in the slab and its layer, 2×2 k-points and a cutoff of 510 eV", "whole_molecule": {"held_by": "no bond or hydrogen bond, going by distances", "shortest_distances_Å": {"its H to the face's Ti": 2.65}, "height_of_its_Ru_above_the_undisturbed_layer's_highest_heavy_atom_Å": 0.4, "bader_charge_of_the_bound_molecule_e": -0.02, "binding_energy_eV": {"r²SCAN+rVV10": -1.0, "rev-vdW-DF2": -0.81, "optB88-vdW": -1.18, "spread": "0.37 eV (37%)"}, "vibrations": "estimated", "desorption": {"log10_prefactor_per_second_at_250_C": 18.9, "log10_rate_constant_per_second": {"r²SCAN+rVV10": [8.3, 10.4, 11.7], "rev-vdW-DF2": [10.5, 12.2, "at once"], "optB88-vdW": [6.1, 8.6, 10.2], "spread": [4.4, 3.6, null]}}}, "reactions": "No attack on the inhibitor was searched, since none of the usual sorts suits it and this precursor. The clean face's reaction Ru(EtCp)(dmpd) → C₁₄H₁₉Ru* + H*, by C–H scission, on the face's metal atoms wasn't searched here. The clean face's reaction Ru(EtCp)(dmpd) → C₁₄H₁₉Ru* + H*, by C–H scission, with the H going to the face's N wasn't searched here. The products of scission of its Ru–dmpd bond didn't keep their bonds as DFT relaxed them. The products of scission of its Ru–EtCp bond didn't keep their bonds as DFT relaxed them."}}, "comparison": {"about": "These are calculated steps on ideal slabs, and no forecast of whether or where a film grows, even where the methods agree. A rule that we built on such steps called 22 of 50 published cases of selective deposition rightly (44%), where always saying “no selectivity” gets 25. What follows comes from the same states as the rates above. The precursor's uptake is how often an empty site gains it for at least a second. Where the bound molecule stays that long, every collision is assumed to count, less any that a calculated saddle before that state turns back. Otherwise it's the collisions times the chance of its likeliest reaction that leaves its central atom there. It has a range where a product can fall back or carry that atom off, or where the whole molecule, if it ignored its neighbours, would fill most sites but leaves within a second, as the further step that uses that state up takes a second or no time. Where r²SCAN+rVV10 has a by-product leave within that second, its calculated exit is the further step, and gives no range. By our own criterion the inhibitor stays where a lone molecule takes the layer's form within 100 s at 100 Pa, and then can't return to the gas within a second. A form that loses an H to a metal, or an acidic one to a bare metallic nitride's N or a metal's adsorbed O (whose hop to the metal is assumed), stays instead unless it's over 0.2 eV uphill in free energy, with that H adsorbed or gone as H₂ at 0.1 Pa, and always where we lack the H's energy. The layer is then taken to be complete, unless heat removes one of its molecules, or takes one over the top of a scission on a metal (other than a β hydrogen's), within a second, which may only thin it, and the precursor then has no rate. Nor has it where a form that wouldn't last crosses such a top, or loses one of two fragments other than H, sooner than it returns to the gas. Otherwise, where no form stays the surface is taken to be clean, though a few molecules may still break there, and where only another form does, whose layer wasn't calculated, the precursor has no rate. A layer is full by our own cut-off on what a further molecule gains, and a missing molecule's site is as it was before the inhibitor came. Further bonds, cross-links and reactions of a molecule's leftover ligands are left out, and only a few sorts of loss were searched. A form that has given off a by-product is assumed not to return, though on a hydroxylated oxide it might, by taking a neighbouring OH's proton.", "the_inhibitor's_fate": {"TiN(100)": {"note": "These leave out its decomposition, which has no calculated rate.", "r²SCAN+rVV10": ["stays unless it decomposes", "stays unless it decomposes", "stays unless it decomposes"], "rev-vdW-DF2": ["reacts too slowly to stay", "reacts too slowly to stay", "stays but may not fill its layer"], "optB88-vdW": ["stays unless it decomposes", "stays unless it decomposes", "stays unless it decomposes"]}, "Si₃N₄": {"r²SCAN+rVV10": ["reacts too slowly to stay", "reacts too slowly to stay", "reacts too slowly to stay"], "rev-vdW-DF2": ["reacts too slowly to stay", "reacts too slowly to stay", "reacts too slowly to stay"], "optB88-vdW": ["reacts too slowly to stay", "reacts too slowly to stay", "reacts too slowly to stay"], "HSE06-D3(BJ)": ["reacts too slowly to stay", "reacts too slowly to stay", "reacts too slowly to stay"], "ωB97M-V": ["reacts too slowly to stay", "reacts too slowly to stay", "reacts too slowly to stay"]}}, "log10_of_the_precursor's_uptake_on_TiN(100)_over_that_on_Si₃N₄": {"without the inhibitor": {"r²SCAN+rVV10": ["4.3 to 6.9", "2.3 to 4.5", "1.5 to 3.3"], "rev-vdW-DF2": ["0.5 to 3.8", "0.0 to 2.6", "-0.3 to 2.1"], "optB88-vdW": [2.3, 0.8, 0.0], "spread": [4.6, 3.7, 3.3]}}, "at_250_C": {"the inhibitor": "By r²SCAN+rVV10, on TiN(100) the inhibitor stays unless it decomposes, and on Si₃N₄ it reacts too slowly to stay. On TiN(100) the layer's form lasts only if the H that it loses is carried off. On TiN(100) no rate is given for the layer's loss by heat or H₂. By rev-vdW-DF2, on TiN(100) it reacts too slowly to stay.", "without the inhibitor": "By r²SCAN+rVV10, on TiN(100) the precursor is taken up by reacting (Ru(EtCp)(dmpd) → Ru(EtCp)* + dmpd*), at about 10^-3 s⁻¹, or at about 10^0 s⁻¹ if the product of another path (Ru(EtCp)(dmpd) → C₁₄H₁₉Ru* + H*, by C–H scission, with the H going to the face's N), which can fall back, is used up at once. On TiN(100) part of that reaction's way has no calculated top, so the rate may be too high. On Si₃N₄ the precursor is taken up by reacting (N–H* + Ru(EtCp)(dmpd) → N–Ru(EtCp)* + Hdmpd), at about 10^-5 s⁻¹. On Si₃N₄ part of that reaction's way has no calculated top, so the rate may be too high. On Si₃N₄ that reaction may have an easier way than the one that is given, so the rate may be too low. Its calculated uptake is at least tenfold faster on TiN(100) by r²SCAN+rVV10, but left undecided between the two by rev-vdW-DF2, but within tenfold on the two by optB88-vdW."}}, "run_times": {"about": "Measured hours of all the calculations that this pair draws on, most of which other records share. A card is a GPU.", "programs": ["dft", "dft", "PET-MAD-S 1.6.0", "simple-dftd3 1.7"], "r²SCAN+rVV10": {"core_hours": 1892.78, "card_hours": 1.51}, "rev-vdW-DF2": {"core_hours": 139.32}, "optB88-vdW": {"core_hours": 143.86}, "HSE06-D3(BJ)": {"core_hours": 3.97, "card_hours": 0.09}, "ωB97M-V": {"core_hours": 10.65, "card_hours": 0.2}, "searches, and other runs": {"core_hours": 722.6, "card_hours": 0.23}}}